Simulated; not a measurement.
{"formula": "K2AcScTe4", "space_group": "P2/m", "property": "band gap", "method": {"name": "HSE06, without phonons or spin–orbit coupling, but for the values that name the coupling", "program": "dft", "known_error": "In our tests on 150 semiconductors to which it gave 1 to 4 eV, HSE06 missed the measured gap by 0.3 eV on average, and was up to about 1 eV too narrow in ionic ones."}, "notes": ["The change that spin–orbit coupling makes to the gap is from HSE06 made self-consistent with it.", "In our tests on 16 gaps under 4 eV, HSE06 with the coupling was 0.2 eV narrower than measured on average, and it can be 1 eV narrower in an ionic crystal.", "Coordinates of k are in the reciprocal axes of the conventional cell."], "values": {"band_gap_eV": 1.91, "gap_type": "direct", "valence_top_at": "Γ", "conduction_bottom_at": "Γ", "least_direct_gap_eV": 1.91, "band_gap_with_spin_orbit_eV": 1.61, "least_direct_gap_with_spin_orbit_eV": 1.61}, "structure": {"cell": {"a": 7.932, "b": 4.551, "c": 8.522, "beta": 107.83}, "sites": [["K", "1a", 0, 0, 0], ["K", "1e", 0.5, 0.5, 0], ["Sc", "1f", 0, 0.5, 0.5], ["Ac", "1g", 0.5, 0, 0.5], ["Te", "2m", 0.2106, 0, 0.7055], ["Te", "2n", 0.2322, 0.5, 0.2806]], "relaxed_in": "r²SCAN+rVV10", "starting_structure": "a calculated one from the Alexandria database"}, "ground_state": {"method": "r²SCAN+rVV10", "program": "dft", "energy_above_hull_meV_per_atom": 48, "band_gap_eV": 1.45, "band_gap_with_spin_orbit_eV": 1.19, "magnetic_order": "none"}, "notes_on_the_results": {"notes": ["The conduction bands are as low at the zone-boundary point k = (0.5, 0.5, −0.5), to within 0.01 eV."]}, "run_times": {"this_property": ["HSE06 single point with band energies (8 atoms, 54 k-points, bands at 6 k-points): 25 s on 32 vCPUs (Intel Xeon).", "HSE06 single point with band energies (8 atoms, 12 k-points, bands at 1 k-point): 17 s on 16 vCPUs (Intel Xeon).", "HSE06+SOC single point with band energies (8 atoms, 12 k-points, bands at 1 k-point): 2.5 min on 32 vCPUs (Intel Xeon).", "Together these used 96 vCPU-minutes."]}}